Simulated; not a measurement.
{"formula": "Ra2CeUO6", "space_group": "Fm-3m", "property": "relaxed structure and formation energy", "method": {"name": "r²SCAN+U (U = 1 eV on Ce and 1 eV on uranium)", "program": "dft", "known_error": "On oxides and halides of Ce and uranium in our tests, it missed measured formation enthalpies by 0.04 eV per atom on average."}, "notes": ["DFT took every step of the relaxation. No distortion of lower symmetry was looked for, except any that an order of spins or orbitals brings, so the crystal may be unstable against one.", "The values with spin–orbit coupling rest on a further run, with no atom moved and the spins started along c. All the others leave it out.", "The hull is built from a list of measured and predicted phases of these elements, in the same method. Most of those were relaxed by a learned potential and then loosely by DFT, which in a few left the potential's cell as it was.", "The energies of the metals with a U, and of O₂, F₂ and Cl₂, each have a shift that is fitted to measured formation enthalpies.", "The formation energy is relative to bcc Ra, Ce's fitted energy, uranium's fitted energy and O₂'s fitted energy.", "Our list of phases has no other structure of this formula, so none was compared.", "Nearly all the compounds of Ra from which the hull is built are copies of like elements' compounds, so a missing competing phase is likelier than usual.", "The moments on uranium are the spins alone, without the orbital moment, which opposes the spin and is usually as large or larger. The real moments on uranium, and their order, may be quite different, or they may vanish.", "Radium and uranium have no stable isotopes, so this crystal is radioactive.", "The electrons with a U may settle in several states, and this is the lowest that a search found in this cell. The moment on Ce is the spin alone, without the orbital moment, which opposes the spin and is usually larger.", "The formation energy isn't corrected for spin–orbit coupling.", "In our tests on UO₂, CeO₂ and CeF₃, the gap in r²SCAN+U was about 1 to 3 eV too narrow (against the measured gaps in Chen and Kaltsoyannis, J. Phys. Chem. C 126, 11426, 2022; Lukens et al., Chemical Science, 2023; and Itoh et al., Journal of Luminescence, 2009).", "With spin–orbit coupling a gap in r²SCAN+U is usually too narrow, so it needn't be nearer the real one than the gap without.", "r²SCAN+U can choose the wrong magnetic order, or give one to a crystal that really has none."], "values": {"formation_energy_eV_per_atom": -3.468, "energy_above_hull_meV_per_atom": 0, "band_gap_eV": 1.08, "gap_is_direct": false, "least_direct_gap_eV": 1.16, "density_g_per_cm3": 8.43, "volume_Å3_per_atom": 18.25, "magnetic_order": "ferrimagnetic", "kind_of_order_is_decided_in_this_method": true, "net_moment_μB_per_formula_unit": 0.0, "band_gap_with_spin_orbit_eV": 0.89, "dimensions_of_bonding": 3, "is_polar": false, "nearest_neighbours_Å": {"U–O": 2.15, "Ce–O": 2.35, "Ra–O": 3.18}, "neighbours": {"Ra": "12 O at 3.18 Å [RaO₁₂ cuboctahedron]", "Ce": "6 O at 2.35 Å [CeO₆ octahedron]", "U": "6 O at 2.15 Å [UO₆ octahedron]", "O": "1 U at 2.15 Å, 1 Ce at 2.35 Å and 4 Ra at 3.18 Å"}, "shortest_distances_of_other_pairs_Å": {"Ra–Ce": 3.9, "Ra–U": 3.9}, "lowest_mixture_of_other_formulas": [{"formula": "Ra17U11O42", "space_group": "P-1", "share_of_atoms": 0.603, "formation_energy_eV_per_atom": -3.324, "structure_is_by_analogy": true}, {"formula": "RaCeO3", "space_group": "Imma", "share_of_atoms": 0.19, "formation_energy_eV_per_atom": -3.427, "structure_is_by_analogy": true}, {"formula": "RaCe2O4", "space_group": "Pnma", "share_of_atoms": 0.109, "formation_energy_eV_per_atom": -3.49, "structure_is_by_analogy": true}, {"formula": "Ce6UO12", "space_group": "R-3", "share_of_atoms": 0.098, "formation_energy_eV_per_atom": -3.847, "structure_is_by_analogy": true}], "energy_above_that_mixture_meV_per_atom": -56}, "structure": {"cell": {"a": 9.004}, "sites": [["Ra", "8c", 0.25, 0.25, 0.25], ["Ce", "4a", 0, 0, 0], ["U", "4b", 0.5, 0.5, 0.5], ["O", "24e", 0.261, 0, 0]], "relaxed_in": "r²SCAN+U (U = 1 eV on Ce and 1 eV on uranium)", "before_relaxation": {"source": "a guess, made by putting other elements into another crystal's structure, with its cell estimated from like compounds, by learned potentials and a fit to DFT's volumes", "space_group": "Fm-3m", "cell": {"a": 9.021}, "sites": [["Ra", "8c", 0.25, 0.25, 0.25], ["Ce", "4a", 0, 0, 0], ["U", "4b", 0.5, 0.5, 0.5], ["O", "24e", 0.2601, 0, 0]]}}, "notes_on_the_results": {"notes": ["Through its 12 O, Ra shares faces with 6 Ra, 4 Ce and 4 U, and corners with 12 Ra. Through its 6 O, Ce shares faces with 8 Ra, and corners with 6 U. Through its 6 O, U shares faces with 8 Ra, and corners with 6 Ce.", "The relaxed crystal is itself among the listed phases, one built by analogy with a form of Ba₂NdUO₆.", "Occupations of the f shells' natural orbitals, out of 1 for each spin, with U = 1 eV on Ce and 1 eV on uranium: Ce, majority 0.99, 0.04 × 3, 0.01 × 3 and minority 0.03 × 3, 0.01 × 3, 0.00; U, majority 1.00, 0.24 × 3, 0.08 × 3 and minority 0.18 × 3, 0.08 × 3, 0.00. These 5f orbitals are found without spin–orbit coupling, which would mix them, so the real states are combinations of them.", "The band gap runs from the top of the valence bands at W in the spin of the positive moments to the bottom of the conduction bands at L in the other. The least direct gap within one spin lies at L."]}, "run_times": {"relaxation_and_ground_state": ["r²SCAN+U single point, 12 runs: from 11 s (10 atoms, 3×3×3 k-mesh, spin-polarised, light settings) to 87 s (20 atoms, 32 k-points, spin-polarised, light settings) on 4 vCPUs (Intel Xeon), summing to 8.9 min.", "r²SCAN+U single point (20 atoms, 108 k-points, spin-polarised): 54 s on 16 vCPUs (Intel Xeon).", "r²SCAN+U search for the lowest filling of the orbitals, 2 runs (10 atoms, 16 k-points, spin-polarised, light settings): 13 to 78 s each on 4 vCPUs (Intel Xeon).", "r²SCAN+U relaxation (10 atoms, 5×5×5 k-mesh, spin-polarised, 5 steps): 77 s on 4 vCPUs (Intel Xeon).", "r²SCAN+U single point with band energies, 4 runs (10 atoms, spin-polarised): from 22 s (3×3×3 k-mesh, bands at 9 k-points) to 48 s (6×6×6 k-mesh, bands at 24 k-points) on 4 vCPUs (Intel Xeon), summing to 2.5 min.", "r²SCAN+U+SOC single point with band energies (10 atoms, 3×3×3 k-mesh, bands at 9 k-points): 2.2 min on 4 vCPUs (Intel Xeon).", "r²SCAN+U+SOC single point with band energies (10 atoms, 3×3×3 k-mesh, with a search for the band edges over many further k-points): 1.9 min on 16 vCPUs (Intel Xeon).", "Together these used 1.8 vCPU-hours."]}}